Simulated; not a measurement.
{"formula": "KSb2Cl7", "space_group": "P-1", "property": "relaxed structure and formation energy", "method": {"name": "r²SCAN+rVV10", "program": "dft"}, "notes": ["A learned potential took the relaxation's first steps, and DFT finished it. No distortion of lower symmetry was looked for, except any that an order of spins or orbitals brings, so the crystal may be unstable against one.", "The values with spin–orbit coupling rest on a further run, with no atom moved. All the others leave it out.", "The hull is built from a list of measured and predicted phases of these elements, in the same method. Most of those were relaxed by a learned potential and then loosely by DFT, which in a few left the potential's cell as it was.", "A label such as Sb1 counts that element's sites, in the structure's order.", "The formation energy is relative to bcc K, rhombohedral Sb and Cl₂ molecules.", "Our list of phases has no other structure of this formula, so none was compared.", "The gap of a halide in r²SCAN+rVV10 is typically 25 to 35% too narrow, by our tests."], "values": {"formation_energy_eV_per_atom": -1.352, "energy_above_hull_meV_per_atom": 2, "cohesive_energy_eV_per_atom": 2.92, "band_gap_eV": 3.67, "gap_is_direct": false, "least_direct_gap_eV": 3.73, "density_g_per_cm3": 3.06, "volume_Å3_per_atom": 28.83, "magnetic_order": "none", "formation_energy_with_spin_orbit_eV_per_atom": -1.345, "band_gap_with_spin_orbit_eV": 3.57, "least_direct_gap_with_spin_orbit_eV": 3.65, "dimensions_of_bonding": 3, "is_polar": false, "nearest_neighbours_Å": {"Sb–Cl": 2.42, "K–Cl": 3.2}, "neighbours": {"K": "10 Cl at 3.20 to 3.73 Å [1 more Cl at 4.21 Å]", "Sb1": "6 Cl (3 at 2.43 to 2.52 and 3 at 2.84 to 3.07 Å) [1 more Cl at 3.65 Å]", "Sb2": "6 Cl (4 at 2.42 to 2.70 and 2 at 3.10 to 3.19 Å) [1 more Cl at 3.59 Å]", "Cl1": "1 Sb at 2.43 Å and 1 K at 3.36 Å", "Cl2": "2 Sb at 2.52 and 3.07 Å and 2 K at 3.30 and 3.31 Å", "Cl3 and Cl5": "2 Sb (1 at 2.42 to 2.57 and 1 at 3.03 to 3.10 Å) and 1 K at 3.22 to 3.36 Å", "Cl4": "2 Sb at 2.70 and 2.84 Å (116° apart) and 1 K at 3.20 Å", "Cl6": "1 Sb at 2.44 Å and 3 K (1 at 3.34, 1 at 3.56 and 1 at 3.73 Å)", "Cl7": "2 Sb at 2.43 and 3.19 Å (106° apart) and 1 K at 3.73 Å"}, "lowest_mixture_of_other_formulas": [{"formula": "SbCl3", "space_group": "Pnma", "share_of_atoms": 0.6, "formation_energy_eV_per_atom": -1.099, "structure_is_from": "the Materials Project"}, {"formula": "K2SbCl5", "space_group": "P2_1/c", "share_of_atoms": 0.4, "formation_energy_eV_per_atom": -1.736, "structure_is_from": "the Materials Project"}], "energy_above_that_mixture_meV_per_atom": 2}, "structure": {"cell": {"a": 6.796, "b": 8.86, "c": 10.54, "alpha": 76.22, "beta": 74.95, "gamma": 72.85}, "sites": [["K", "2i", 0.0848, 0.1779, 0.1385], ["Sb", "2i", 0.2937, 0.6424, 0.1537], ["Sb", "2i", 0.4695, 0.2521, 0.5031], ["Cl", "2i", 0.0859, 0.2564, 0.81], ["Cl", "2i", 0.2534, 0.501, 0.9839], ["Cl", "2i", 0.2215, 0.3349, 0.3377], ["Cl", "2i", 0.2585, 0.8524, 0.3291], ["Cl", "2i", 0.2962, 0.9501, 0.6236], ["Cl", "2i", 0.3365, 0.8718, 0.9764], ["Cl", "2i", 0.3231, 0.565, 0.6362]], "relaxed_in": "r²SCAN+rVV10", "before_relaxation": {"source": "a guess, made by putting other elements into another crystal's structure, and relaxing or resizing it with learned potentials", "space_group": "P-1", "cell": {"a": 7.033, "b": 8.926, "c": 10.718, "alpha": 76.43, "beta": 75.7, "gamma": 72.58}, "sites": [["K", "2i", 0.0592, 0.1848, 0.1447], ["Sb", "2i", 0.2966, 0.6428, 0.1508], ["Sb", "2i", 0.4794, 0.2486, 0.5013], ["Cl", "2i", 0.0703, 0.2729, 0.8005], ["Cl", "2i", 0.2561, 0.4947, 0.9872], ["Cl", "2i", 0.2582, 0.322, 0.3285], ["Cl", "2i", 0.2756, 0.8532, 0.3155], ["Cl", "2i", 0.2837, 0.9602, 0.6106], ["Cl", "2i", 0.3095, 0.8751, 0.9779], ["Cl", "2i", 0.3157, 0.5724, 0.6291]]}}, "notes_on_the_results": {"notes": ["Through its 6 Cl, Sb1 shares an edge with 1 Sb, and corners with 2 Sb (Sb–Cl–Sb 108 to 116°). Through its 6 Cl, Sb2 shares edges with 2 Sb, and corners with 2 Sb (Sb–Cl–Sb 108 to 116°). That count leaves out K.", "No moments survive from a start with parallel spins.", "The band gap is indirect, from the zone-boundary point k = (0.5, 0.5, 0.5) to the zone-boundary point k = (0.5, 0, 0). The least direct gap lies at a point near k = (0.44, 0.51, 0.38). Here k is in the reciprocal axes of the conventional cell."], "on_the_method": {"known_error": "On compounds with a large volume per atom in our tests, it missed measured formation enthalpies by 0.06 eV per atom and volumes by 1.7% on average. Its competing phases and elements may have used any of our builds. Put on one zero, their energies agreed within 0.13 meV per atom in nine of ten, but about one magnetic run in fifty ended in another state."}}, "run_times": {"relaxation_and_ground_state": ["The learned potential PET-MAD, first guess at the structure, which DFT may not use (20 atoms): 10 s on 4 vCPUs (AMD EPYC).", "r²SCAN+rVV10 single point, 2 runs (20 atoms): 10 s (18 k-points, spin-polarised) and 15 s (72 k-points) on 16 vCPUs (AMD EPYC).", "r²SCAN+rVV10 single point (20 atoms, 12 k-points): 12 s on 4 vCPUs (AMD EPYC).", "r²SCAN+rVV10 relaxation (20 atoms, 18 k-points, 9 steps): 16 s on 16 vCPUs (AMD EPYC).", "r²SCAN+rVV10 single point with band energies, 3 runs (20 atoms, 18 k-points): from 6 s (bands at 15 k-points) to 13 s (bands at 59 k-points) on 16 vCPUs (AMD EPYC), summing to 32 s.", "r²SCAN+rVV10+SOC single point with band energies (20 atoms, 12 k-points, bands at 14 k-points): 17 s on 16 vCPUs (AMD EPYC).", "Together these used 25 vCPU-minutes."]}}